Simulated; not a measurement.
{"formula": "Ge0.896Sn0.104Se", "space_group": "Pnma", "property": "random alloy", "of": {"alloy": "Ge1-xSnxSe", "x": 0.104}, "method": {"name": "r²SCAN+rVV10 on a special quasirandom cell of 96 atoms, at 0 K and without the entropy of mixing; the gap is HSE06's without spin–orbit coupling, self-consistent on one k-point, plus what a dense mesh adds in the end members, and with degenerate band edges averaged", "program": "The DFT code, and icet 4.0 for the arrangement", "known_error": "In our tests on 150 semiconductors to which it gave 1 to 4 eV, HSE06 missed the measured gap by 0.3 eV on average, and was up to about 1 eV too narrow in ionic ones; in 15 alloys, mostly of tetrahedral semiconductors, its bowing was 0.2 eV off on average."}, "notes": ["A point with no name holds a band edge of an end member, and in the alloy may lie on a valley's slope.", "The gap with spin–orbit coupling is HSE06's, less the 0.02 eV that the coupling takes from the end members' gaps in r²SCAN+rVV10, in proportion.", "The distances are means over each shared site's 3 nearest atoms.", "The formation energy is relative to grey Sn, diamond Ge and trigonal Se.", "Our list of phases has no other structure of this formula, so none was compared.", "Coordinates of k are in the reciprocal axes of the conventional cell."], "caution": "Some of these results are doubtful; see the notes after them.", "structure": {"cell": {"a": 11.027, "b": 3.828, "c": 4.559}, "sites": [[{"Ge": 0.896, "Sn": 0.104}, "4c", 0.1235, 0.25, 0.1182], ["Se", "4c", 0.3518, 0.25, 0.9934]], "relaxed_in": "r²SCAN+rVV10", "starting_structure": "one between the relaxed GeSe and SnSe, both begun in the structure of GeSe, which is a measured one from the Crystallography Open Database"}, "values": {"band_gap_eV": 1.39, "band_gap_with_spin_orbit_eV": 1.37, "gap_type": null, "valence_top_at": "Γ", "conduction_bottom_at": "Γ", "gaps_to_the_conduction_edge_at_other_points_eV": {"near k = (0, 0.32, 0)": 1.45, "near k = (0, 0, 0.16)": 1.51, "near k = (0, 0.43, 0.1)": 1.53, "near k = (0, 0.31, 0.23)": 1.54, "near k = (0, 0.22, 0)": 1.73, "near k = (0, 0, 0.33)": 1.79}, "bowing_at_this_x_eV": 0.01, "end_members_gaps_in_this_structure_eV": {"GeSe": 1.36, "SnSe": 1.04}, "mixing_energy_meV_per_atom": 2.4, "interaction_parameter_eV_per_shared_site": 0.051, "formation_energy_eV_per_atom": -0.239, "density_g_per_cm3": 5.4, "volume_Å3_per_atom": 24.05, "volume_above_vegards_law_percent": 0.2, "mean_nearest_neighbour_distances_Å": {"Ge–Se": 2.56, "Sn–Se": 2.76}}, "ground_state": {"method": "r²SCAN+rVV10", "program": "dft", "energy_above_hull_meV_per_atom": 28}, "notes_on_the_results": {"notes": ["The direct and indirect gaps are too close to tell which is the smaller.", "The bowing is of the gap at Γ, which is 1.36 eV in GeSe and 1.69 in SnSe.", "Among measured and predicted phases the hull is of GeSe (R-3m) and SnSe (Pnma), and lies 26 meV per atom below the end members in this structure, from which the mixing energy is taken.", "The structure is the supercell's average, in GeSe's symmetry, and the atoms lie up to 0.22 Å from its sites. A learned potential took the relaxation's first steps, and DFT finished it.", "The GeSe on the hull lies 29 meV per atom below a measured form, which is in space group Pnma (COD 1528768)."]}, "run_times": {"this_property": ["r²SCAN+rVV10 single point, 4 runs (8 atoms): from 18 s (96 k-points) to 40 s (36 k-points, spin-polarised) on 4 vCPUs, summing to 1.7 min.", "r²SCAN+rVV10 relaxation, 2 runs (8 atoms): 1.9 min (80 k-points, 9 steps) and 2.0 min (50 k-points, 11 steps) on 4 vCPUs.", "r²SCAN+rVV10 relaxation, 3 runs: from 31 s (8 atoms, 210 k-points, 9 steps) to 43 min (96 atoms, 2×2×2 k-mesh, 8 steps) on 16 vCPUs, summing to 44 min.", "r²SCAN+rVV10 single point with band energies, 7 runs (8 atoms): from 8 s (60 k-points, bands at 11 k-points) to 46 s (60 k-points, bands at 84 k-points) on 4 vCPUs, summing to 2.0 min.", "r²SCAN+rVV10 single point with band energies, 2 runs: 4 s (8 atoms, 48 k-points, bands at 84 k-points) and 9.5 min (96 atoms, 1 k-point, bands at 9 k-points) on 16 vCPUs (AMD EPYC).", "The learned potential PET-MAD, first guess at the structure, which DFT may not use (8 atoms): 10 s on 4 vCPUs (Intel Xeon).", "The learned potential PET-MAD, relaxations of the shaken end members, with the choice of their supercell (96 atoms): 34 s on 4 vCPUs (Intel Xeon).", "HSE06 single point with band energies, 4 runs (8 atoms, bands at 7 k-points): from 1.8 min (72 k-points) to 3.6 min (108 k-points) on 16 vCPUs, summing to 11 min.", "icet and the learned potential PET-MAD, search for a special quasirandom structure, and its relaxation to start DFT from (96 atoms): 47 s on 4 vCPUs (Intel Xeon).", "r²SCAN+rVV10+SOC single point with band energies, 2 runs (8 atoms, 12 k-points, bands at 7 k-points): 60 to 72 s each on 4 vCPUs (Intel Xeon).", "HSE06 single point with unfolded bands (96 atoms, 1 k-point, bands at 7 k-points): 51 min on 32 vCPUs (AMD EPYC).", "Together these used 45 vCPU-hours.", "Its runs, timed or not, include those on its pure end members."]}}